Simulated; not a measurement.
{"formula": "Ag2CdGeSe4", "space_group": "I-42m", "property": "point defect", "of": {"defect": "Co on Ge's site"}, "method": {"name": "DD-RSH-CAM supercell at one k-point, with the atoms held where r²SCAN+rVV10 left them after a search in PBEsol, and corrected for its size", "program": "VASP 6.6.1, with our DFT code for the band gap and the permittivities, and pydefect 0.10.1 for the correction", "known_error": "Only four levels of V to Ni in semiconductors were checked, which were 0.5 eV from measured ones on average and up to 1.2."}, "notes": ["Those differ slightly, which adds to the error of any difference between the runs, and can by itself fail a check.", "Where Co has a partly filled d or f shell, its levels are less sure, since its structures and spins come from semilocal functionals, and a hybrid too can misplace such a shell.", "Only the nearest neighbours are listed, so longer bonds may be left out.", "The remaining notes are on the crystal's structure and ground state.", "r²SCAN+rVV10 puts Cu's and Ag's filled d levels too high, so such a compound's gap is typically 0.6 to 1.1 eV too narrow, and can close."], "caution": "Some of these results are doubtful; see the notes after them.", "values": {"host_band_gap_eV": 1.18, "stable_charges": [0, -1, -2], "transition_levels": [{"charges": "0/-1", "above_valence_band_eV": 0.25, "below_conduction_band_eV": 0.93}, {"charges": "-1/-2", "above_valence_band_eV": 0.56, "below_conduction_band_eV": 0.62}]}, "structure": {"cell": {"a": 5.856, "c": 12.126}, "sites": [["Ag", "4d", 0, 0.5, 0.25], ["Cd", "2a", 0, 0, 0], ["Ge", "2b", 0, 0, 0.5], ["Se", "8i", 0.2286, 0.2286, 0.3812]], "relaxed_in": "r²SCAN+rVV10", "starting_structure": "a calculated one, made by putting other elements into a structure from the Materials Project or the Crystallography Open Database and relaxing it with the learned potential PET-OMat"}, "ground_state": {"method": "r²SCAN+rVV10", "program": "our DFT code", "energy_above_hull_meV_per_atom": 21, "magnetic_order": "none"}, "notes_on_the_results": {"notes": ["Charges from +3 to −3 were calculated, in a supercell of 48 atoms whose images lie 11.1 Å apart. There, at one mean-value k-point, away from Γ, VASP relaxed 34 defect structures with PBEsol, and then, with r²SCAN+rVV10, the best at each charge that the defect held. A relaxation stops, often at its first step in the second functional, once it is predicted to gain under 4 meV more in the first or 8 meV in the second, and that gain is counted. One that runs out of steps may have up to 50 meV left. The size correction (after Kumagai and Oba) uses a static permittivity of 10.2 to 11.7 by axis, from our DFT code's perturbation theory with r²SCAN. That functional gives this crystal a direct gap of only 0.32 eV, so the permittivity is a rough one, from a coarse k-mesh that avoids the points of high symmetry.", "VASP then ran DD-RSH-CAM on five of the defect's structures and on the perfect cell, with the atoms held. Those are the states that were stable in r²SCAN or might become so, with any other spin that lay lowest in PBEsol but that neither of the two could hold, and the hybrid hasn't tested any other charge. The valence-band top is the perfect cell's highest level, moved by r²SCAN's step from its k-point to the true top, and the gap of 1.2 eV is DD-RSH-CAM's by our DFT code. DD-RSH-CAM's share of exact exchange falls from 100% at short range to 11% at long range, which is the inverse of the crystal's electronic permittivity, and is half way between at 0.4 Å.", "As the Fermi level rises through the gap, the defect's charge goes from 0 to −1, then −2. (0/−1) lies 0.25 eV above the valence-band top and 0.93 eV below the conduction-band bottom. (−1/−2) lies 0.56 eV above the valence-band top and 0.62 eV below the conduction-band bottom. No positive state was found to be stable in the gap (though the crossing (+1/0) lies only 0.15 eV inside the valence band).", "Counting from the valence-band top, the study from r²SCAN+rVV10's energies, in HSE06's gap of 0.9 eV, has (+1/0) at 0.15 eV; (0/−1) at 0.51 eV. That puts (+1/0) 0.72 eV and (0/−1) 0.37 eV below HSE06's conduction-band bottom.", "At a charge of −1, with four unpaired electrons and 76% of the atoms' spin on one Co, it has 4 Se at 2.34 Å, where Ge had 4 Se at 2.38 Å. At a charge of −2, with three unpaired electrons and 97% of the atoms' spin on one Co, it has 4 Se at 2.37 Å, where Ge had 4 Se at 2.38 Å. At a charge of 0, with three unpaired electrons and 67% of the atoms' spin on one Co, it has 4 Se at 2.31 Å, where Ge had 4 Se at 2.38 Å.", "At a charge of +1, DD-RSH-CAM leaves a force of 2.4 eV/Å, net of any in the perfect cell, on an atom of a localised state that misses being stable by 0.15 eV, so that state might gain up to some tenths of an eV by relaxing."]}, "run_times": {"this_property": ["Our DFT code, r²SCAN DFPT permittivity and Born charges with their ground state (8 atoms, 200 k-points, further k-points of its own for the field's response): 43 s on 16 vCPUs (AMD EPYC).", "Our DFT code, RPA@r²SCAN dielectric matrix at one q-point with its ground state (8 atoms, 4 k-points, 867 empty bands, 150 eV screening cutoff): 18 s on 16 vCPUs (AMD EPYC).", "Our DFT code, DD-RSH-CAM single point (8 atoms, 75 k-points): 61 s on 16 vCPUs (AMD EPYC).", "Our DFT code, DD-RSH-CAM's screened stand-in single point with band energies (8 atoms, 75 k-points, bands at 2 k-points): 98 s on 16 vCPUs (AMD EPYC).", "Our DFT code, r²SCAN single point, 2 runs (8 atoms): 10 s (75 k-points) and 18 s (200 k-points) on 4 vCPUs (AMD EPYC).", "Our DFT code, r²SCAN single point with band energies, 3 runs (8 atoms): from 12 s (147 k-points, bands at 3 k-points) to 26 s (147 k-points, bands at 70 k-points) on 4 vCPUs (AMD EPYC), summing to 50 s.", "Our DFT code, HSE06 single point with band energies (8 atoms, 75 k-points, bands at 1 k-point): 52 s on 16 vCPUs (AMD EPYC).", "Our DFT code, HSE06 single point (8 atoms, 75 k-points): 32 s on 16 vCPUs (AMD EPYC).", "Our DFT code, r²SCAN DFPT permittivity and Born charges with their ground state (8 atoms, 75 k-points): 15 min on 4 vCPUs (AMD EPYC).", "Our DFT code, r²SCAN DFPT Γ-point phonons with their ground state (8 atoms, 75 k-points): 15 min on 16 vCPUs (AMD EPYC).", "pydefect, finite-size charge corrections, 41 runs: 2 to 3 s each on 4 vCPUs (AMD EPYC), summing to 94 s.", "Its runs, timed or not, include those on the perfect crystal, and the semilocal search for the defect's structures."]}}